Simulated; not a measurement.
{"formula": "NiSi(BO3)2", "space_group": "R-3", "property": "refractive index and optical absorption", "method": {"name": "r²SCAN+U by independent particles, moved to HSE06's gap, without excitons, local fields, phonons or spin–orbit coupling", "program": "dft", "known_error": "We have no test on magnets, and in our tests on 54 other crystals with direct gaps over 1.2 eV, it missed the refractive index measured below the gap by 3% on average."}, "notes": ["In a magnet one shift for all transitions is crude, and those within an ion's own shell, which colour many such crystals, are missing.", "The onsets share the error of HSE06's gap. In our tests on 44 magnetic insulators of 3d metals, HSE06 missed the measured gap, mostly an edge of absorption, by 0.7 eV on average, and was usually too wide.", "Coordinates of k are in the reciprocal axes of the conventional cell.", "The remaining notes are on the crystal's structure and ground state.", "In our tests on oxides of divalent Mn or Ni, the gap in r²SCAN with a U was mostly too narrow, by up to 1.8 eV.", "r²SCAN+U can choose the wrong magnetic order, or give one to a crystal that really has none."], "caution": "The crystal's structure or ground state is in some doubt; see the notes after the results.", "structure": {"cell": {"a": 4.482, "c": 13.926}, "sites": [["Ni", "3a", 0, 0, 0], ["Si", "3b", 0, 0, 0.5], ["B", "6c", 0, 0, 0.2403], ["O", "18f", 0.0107, 0.3787, 0.9086]], "relaxed_in": "r²SCAN+U (U = 2.4 eV on Ni)", "starting_structure": "a calculated one from the Alexandria database"}, "values": {"refractive_index_at_long_wavelengths": 1.78, "electronic_permittivity": 3.17, "refractive_index_at_589_nm": 1.8, "refractive_index_at_589_nm_by_polarisation": {"across c": 1.82, "along c": 1.75}, "birefringence_at_long_wavelengths": 0.067, "birefringence_at_589_nm": 0.068, "abbe_number": 71, "onset_of_direct_absorption_at_1_per_μm_eV": 6.0, "onset_above_band_gap_eV": 0.22, "onset_of_direct_absorption_at_10_per_μm_eV": 6.51, "direct_absorption_at_589_nm_per_μm": 0, "efficiency_of_an_ideal_solar_cell_0.5_μm_thick_by_direct_absorption_percent": 0.0}, "ground_state": {"method": "r²SCAN+U", "program": "dft", "energy_above_hull_meV_per_atom": 47, "magnetic_order": "ferromagnetic", "kind_of_order_is_decided_in_this_method": false}, "notes_on_the_results": {"notes": ["Every transition is moved up by 1.31 eV, which makes the least direct gap 5.93 eV, as in HSE06. The band gap in HSE06 is 5.78 eV, and without phonons nothing is absorbed between the two.", "The transition across r²SCAN+U's least direct gap, at the zone-boundary point k = (0.5, 0, 0.5), is forbidden or nearly so: its Kane energy 2|p|²/m is under 0.01 eV. No transition at that point up to 3.0 eV higher has a mean Kane energy of 1 eV.", "Up to 13 eV, the mean ε₂, smoothed, has peaks of 0.92 at 6.7 eV and 2.9 at 10.3 eV.", "The remaining notes are on the crystal's structure and ground state.", "The magnetic order is undecided, since the lowest states are too close to rank with confidence.", "The gap depends on the order: in r²SCAN+U and on the same k-points, another state, with opposed spins and no net moment, has a gap that is 0.08 eV wider."]}, "run_times": {"this_property": ["HSE06 single point with band energies (10 atoms, 81 k-points, bands at 6 k-points, spin-polarised): 30 s on 16 vCPUs (AMD EPYC).", "r²SCAN+U single point with independent-particle optics, 2 runs (10 atoms, 784 k-points, spin-polarised): 27 s (1 k-point for the optics, 21 empty bands) and 79 s (28 empty bands) on 16 vCPUs (AMD EPYC).", "Together these used 36 vCPU-minutes."]}}